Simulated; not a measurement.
{"formula": "Np2NCl3", "space_group": "C2/m", "property": "Bader charges", "method": {"name": "r²SCAN+U (U = 1 eV on Np), with Bader's analysis of the density", "program": "our DFT code", "known_error": "In our tests on over 100 crystals, our DFT code's and VASP's mean charges of an element differed by 0.01 e in the median, and by about 0.3 e at most, in perchlorates, where our DFT code's match a calculation with all the electrons."}, "notes": ["Sites are numbered by element in the order of the structure's list, and are given only where an element's atoms differ by 0.05 e or more.", "A Bader charge is not an oxidation state: in a salt it's usually smaller, and in an alloy it also counts how the atoms share the space.", "Our own script averages the atoms' charges, and gives any maximum of the density on a bond between two like atoms of a non-metal or metalloid to those atoms.", "The values leave out spin–orbit coupling.", "The remaining notes are on the crystal's structure and ground state.", "The ground state's moments on neptunium are the spins alone, without the orbital moments that spin–orbit coupling brings. The real moments on neptunium, and their order, may be quite different, or they may vanish.", "With spin–orbit coupling a gap in r²SCAN+U is usually too narrow, so it needn't be nearer the real one than the gap without.", "r²SCAN+U can choose the wrong magnetic order, or give one to a crystal that really has none."], "caution": "The crystal's structure or ground state is in some doubt; see the notes after the results.", "structure": {"cell": {"a": 16.014, "b": 4.04, "c": 10.589, "beta": 118.2}, "sites": [["Np", "4i", 0.0899, 0, 0.4521], ["Np", "4i", 0.3669, 0, 0.2072], ["N", "4i", 0.0728, 0, 0.6555], ["Cl", "4i", 0.1646, 0, 0.0173], ["Cl", "4i", 0.2746, 0, 0.3863], ["Cl", "4i", 0.4457, 0, 0.7569]], "relaxed_in": "r²SCAN+U (U = 1 eV on Np)", "starting_structure": "a calculated one from the Alexandria database"}, "values": {"mean_charges_e": {"Np": 1.97, "N": -1.72, "Cl": -0.74}, "charges_of_unlike_sites_e": {"Np1": 1.92, "Np2": 2.01}, "mean_basin_volumes_Å3": {"Np": 20.8, "N": 16.3, "Cl": 30.1}}, "ground_state": {"method": "r²SCAN+U", "program": "our DFT code", "energy_above_hull_meV_per_atom": 0, "magnetic_order": "antiferromagnetic"}, "notes_on_the_results": {"notes": ["The remaining notes are on the crystal's structure and ground state.", "An order of the f orbitals strains the crystal by up to 0.2% and shifts atoms by up to 0.06 Å, which is averaged out in the structure that is given."]}, "run_times": {"this_property": ["Our DFT code, r²SCAN+U single point with Bader charges (24 atoms, 80 k-points, spin-polarised): 3.8 min on 16 vCPUs (Intel Xeon)."]}}